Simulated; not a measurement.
{"formula": "Ga2O3", "space_group": "P6_3/mmc", "property": "lattice thermal conductivity", "of": {"temperature_K": 600}, "method": {"name": "the phonons' Boltzmann equation with three-phonon, four-phonon and isotope scattering, and wave-like tunnelling between branches, on forces from r²SCAN", "program": "The DFT code, phono3py 4.13 and FourPhonon 1.3, with our own scripts for the force constants", "known_error": "In our tests near 300 K, some in PBEsol, crystals that were too anharmonic for this method or had imaginary modes came out at 0.3 to 4 times the measured value."}, "notes": ["An element's sites are numbered in the order in which the structure lists them.", "Wavevectors q are in the reciprocal axes of the conventional cell.", "The remaining notes are on the crystal's structure and ground state.", "The gap in r²SCAN is typically 20 to 30% too narrow, by our tests."], "caution": "Some of these results are doubtful; see the notes after them.", "values": {"conductivity_W_per_m_K": null}, "structure": {"cell": {"a": 3.144, "c": 11.899}, "sites": [["Ga", "2a", 0, 0, 0], ["Ga", "2c", "1/3", "2/3", 0.25], ["O", "2b", 0, 0, 0.25], ["O", "4f", "1/3", "2/3", 0.0808]], "relaxed_in": "r²SCAN", "starting_structure": "a calculated one from the Alexandria database"}, "ground_state": {"method": "r²SCAN", "program": "dft", "energy_above_hull_meV_per_atom": 82, "magnetic_order": "none"}, "notes_on_the_results": {"notes": ["The conductivity isn't settled, since at 600 K the calculated widths of its phonons are on average 9.0% of their frequencies, and we trust this perturbation theory only up to 8%. The fitted force constants give no imaginary phonon.", "The solution itself came to 3.35 W/(m K), as a mean over directions. That and the figures below may be far off, and count as no values. In our tests, crystals that were too anharmonic mostly came out at 0.4 to 0.9 times their measured conductivities, but CuI at 4 times. The force constants were fitted to the forces in 68 randomly displaced supercells, with Born charges found by perturbation theory with r²SCAN.", "By direction, the solution came to 3.27 W/(m K) in the plane of a and b, and 3.50 along c.", "The heat capacity is 3.74 MJ/(m³ K). In displacements as large as classical thermal motion's, the cubic forces are 20% of the harmonic ones. The strongest bonds set that figure, which says little of a loosely held atom. Over all the modes, most of which carry little heat, the phonons' widths are on average 9.0% of their frequencies. Four-phonon collisions make 12% of the scattering of those that carry the heat.", "Half of the heat is carried by phonons below 121 cm⁻¹, and nine tenths below 319, in a spectrum that reaches 802 and whose widest gap runs from 670 to 717. Half is carried by free paths of over 3.1 nm, in modes that hold 2.2% of the heat capacity. Half is carried by phonons that are faster than 3.6 km/s, and half by those that live longer than 0.91 ps. These medians follow whichever modes still carry the heat, so more scattering can raise them.", "By frequency, in steps of 50 cm⁻¹ from zero, the shares of the heat are 18, 24, 18, 15, 7, 6, 4, 2 and 1%, with 5% above 450. By branch, counted from the lowest at each wavevector, the first 6 carry 14, 16, 16, 6, 8 and 5%, and the other 24 together 36%.", "These are the 8 modes with the largest shares of the heat on this mesh of 1,125 wavevectors, each with its number of equivalent wavevectors, its frequency, speed and lifetime, and their joint share: branch 3 at q = (1/15, 0, 1/5), ×12, 72 cm⁻¹, 7.0 km/s, 4.1 ps, 5.5%; branch 3 at q = (1/15, 0, 0), ×6, 61 cm⁻¹, 7.2 km/s, 4.0 ps, 3.6%; branch 1 at q = (0, 0, 1/5), ×2, 23 cm⁻¹, 4.0 km/s, 48 ps, 3.0%; branch 2 at q = (0, 0, 1/5), ×2, 23 cm⁻¹, 4.0 km/s, 48 ps, 3.0%; branch 2 at q = (1/15, 0, 0), ×6, 32 cm⁻¹, 3.6 km/s, 14 ps, 2.9%; branch 1 at q = (1/15, 0, 1/5), ×12, 33 cm⁻¹, 3.5 km/s, 7.0 ps, 2.4%; branch 5 at q = (1/15, 0, 2/5), ×12, 100 cm⁻¹, 6.7 km/s, 2.3 ps, 2.2%; branch 2 at q = (1/15, 0, 1/5), ×12, 42 cm⁻¹, 4.1 km/s, 4.6 ps, 2.0%. The modes nearest Γ also stand for the longer waves that the mesh misses, so their shares, and those of the lowest frequencies, depend on the mesh.", "It would be 11% higher without four-phonon scattering, the same with one isotope of each element, and 1% higher by relaxation times. Tunnelling between modes gives 23% of it, or 0.78 W/(m K), which is left out of the shares of the heat above. Our own correction for the longest sound waves, which phono3py's mesh samples poorly, gives 7% of the conductivity. In grains of 100 nm, whose walls scatter every phonon, it is 3.02 W/(m K), or 90% as much. That includes 0.78 W/(m K) of tunnelling, which was calculated again with the walls' scattering added to the modes' widths. Of the heat in those grains, tunnelling aside, half is carried below 133 cm⁻¹ and nine tenths below 331, and the lowest three branches carry 40%. With tunnelling, the conductivity within such a grain is 3.06 W/(m K) along a, 3.06 along b and 2.94 along c. Tunnelling isn't calculated again for the mean values without four-phonon scattering and with one isotope of each element, but is held at 0.78 W/(m K).", "By the fitted force constants, the lowest optical mode at Γ is 95 cm⁻¹, moving the atoms mostly perpendicular to c, with 85% of its kinetic energy on Ga (85% on Ga1) and 15% on O (15% on O2); and the lowest mode of the waves that double the cell, at A, is 56 cm⁻¹, moving the atoms mostly perpendicular to c, with 77% of its kinetic energy on Ga (42% on Ga1 and 35% on Ga2) and 23% on O (15% on O2). A mode can be low because its atoms are heavy, so these shares needn't show which atom is held most loosely.", "At 600 K its phonons are strongly damped. Heat then also shifts their frequencies, which is left out, and can change the value by a third or more.", "A separate calculation of its harmonic spectrum, by frozen waves, found no imaginary mode at its own wavevectors.", "The remaining notes are on the crystal's structure and ground state.", "The crystal lies 82 meV per atom above another structure of this formula, a measured one (COD 2004987) in space group C2/m."]}, "run_times": {"this_property": ["Drawing of randomly displaced supercells: 1 s on 4 vCPUs (Intel Xeon).", "r²SCAN single point, 70 runs: from 10 s (40 atoms, 4 k-points) to 28 s (50 atoms, 6 k-points) on 4 vCPUs (Intel Xeon), summing to 22 min.", "r²SCAN single point, 2 runs (50 atoms, 16 k-points): 15 s each on 16 vCPUs (Intel Xeon).", "r²SCAN DFPT permittivity and Born charges with their ground state (10 atoms, 243 k-points, further k-points of its own for the field's response): 10 s on 16 vCPUs (Intel Xeon).", "phono3py and FourPhonon, phonon Boltzmann transport with three-phonon scattering and randomly sampled four-phonon processes, after a fit of force constants to given forces (10 atoms, 1,125 three-phonon q-points): 2.4 min on 16 vCPUs (AMD EPYC).", "Together these used 2.3 vCPU-hours."]}}